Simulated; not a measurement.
{"formula": "CsNpVO6", "space_group": "Imma", "property": "magnetic ground state among collinear orders", "method": {"name": "r²SCAN", "program": "dft", "known_error": "On compounds of Ce, Yb and the actinides in our tests, it told rightly whether a magnet has a net moment or is an antiferromagnet in 29 of 41, and gave moments to 30 of 43 that have no magnetic order."}, "notes": ["The moments are spins alone, and a site's is that within a sphere whose radius is about 0.4 of its atom's shortest bond.", "A label such as O3 counts that element's sites, in the structure's order.", "The values with spin–orbit coupling rest on a further run, with no atom moved and the spins started along c. All the others leave it out. A small change in an actinide's spin doesn't show that the coupling matters little.", "A partly filled 5f shell has several states in r²SCAN, and a calculation can end in one that is up to 0.1 eV per atom above the lowest, with another gap and another ranking of the magnetic orders.", "The moments on neptunium are the spins alone, without the orbital moment, which opposes the spin and is usually as large or larger. The real moments on neptunium, and their order, may be quite different, or they may vanish.", "r²SCAN puts the filled 5f levels of neptunium too high and the empty ones too low, so the real gap may be much wider than r²SCAN's, as it was by 1.5 to 2 eV in our tests of three dioxides.", "With spin–orbit coupling a gap in r²SCAN is usually too narrow, so it needn't be nearer the real one than the gap without."], "caution": "Some of these results are doubtful; see the notes after them.", "structure": {"cell": {"a": 7.05, "b": 7.725, "c": 10.42}, "sites": [["Cs", "4e", 0, 0.25, 0.6117], ["Np", "4a", 0, 0, 0], ["V", "4c", 0.25, 0.25, 0.25], ["O", "4e", 0, 0.25, 0.2944], ["O", "4e", 0, 0.25, 0.9189], ["O", "16j", 0.2018, 0.0759, 0.1272]], "relaxed_in": "r²SCAN", "starting_structure": "a calculated one from the Alexandria database"}, "values": {"magnetic_order": "antiferromagnetic", "kind_of_order_is_decided_in_this_method": true, "net_moment_μB_per_formula_unit": 0.0, "site_moments_μB": {"Np": [1.01, -1.01], "O3": [0.04, -0.04]}, "with_spin_orbit": {"sizes_of_spin_moments_μB": {"Np": 0.94}}, "without_it_on_the_same_k_points": {"sizes_of_spin_moments_μB": {"Np": 1.01}}, "list_of_orders": [{"order": "the ground state's order (spins opposed in all of the Np–Np pairs at 3.86 Å, none at 6.29 Å and none at 7.05 Å)", "energy_meV_per_magnetic_atom": -5.3}, {"order": "spins opposed in all of the Np–Np pairs at 3.86 Å, half at 6.29 Å and all at 7.05 Å", "energy_meV_per_magnetic_atom": -4.6}, {"order": "spins opposed in all of the Np–Np pairs at 3.86 Å, all at 6.29 Å and none at 7.05 Å", "energy_meV_per_magnetic_atom": -3.8}, {"order": "spins opposed in half of the Np–Np pairs at 3.86 Å, half at 6.29 Å and all at 7.05 Å", "energy_meV_per_magnetic_atom": -2.7}, {"order": "parallel spins", "energy_meV_per_magnetic_atom": 0}]}, "ground_state": {"method": "r²SCAN", "program": "dft", "energy_above_hull_meV_per_atom": 71}, "notes_on_the_results": {"notes": ["By their coarse meshes of k-points, the list's energies can be several meV off.", "Spins are opposed in all of the Np–Np pairs at 3.86 Å. The spins form alternating (010) layers, 3.9 Å apart.", "This is the lowest state found from nine collinear starts. The list's distances and energies, per Np, are from rougher runs with fewer k-points, on the structure relaxed from parallel spins. With the full k-points, and relaxed only where that promised a gain, this state lies 5.3 meV per Np below parallel spins. Relaxing this order promised next to no gain, so its structure is the one to which the parallel start relaxed. The list leaves out further states, from −1.8 up.", "The ground state's band edges weren't searched for again with spin–orbit coupling, so its gap with that may be too wide."]}}